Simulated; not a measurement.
{"material": "amorphous In₄₂Si₃₀Mg₁₄Zn₁₄ oxide", "nominal_atomic_percent": {"In": 16.73, "Mg": 5.58, "O": 60.16, "Si": 11.95, "Zn": 5.58}, "how_its_cells_were_made": "The learned potential PET-MAD-S 1.6 cooled 6 melts of about 100 atoms (starting temperature 3400 to 3800 K) at 75 to 85 K/ps, with its pressure corrected to DFT's, to 45% of their starting temperature, and then to 300 K in a few ps. VASP, in r²SCAN+rVV10 without spin, then relaxed each glass's atoms and volume at 0 K. Springs kept the hot anions from pairing. So fast a quench leaves more disorder than a real glass has, and the composition may really crystallise or unmix.", "cell": "Number 4 of 6. One cell's values scatter about the glass's.", "atoms_in_the_cell": {"In": 16, "Mg": 5, "O": 58, "Si": 12, "Zn": 5}, "structure": {"method": "A learned potential's quench, last relaxed in r²SCAN+rVV10 by our DFT code.", "cubic_cell_side_angstrom": 10.696, "positions_angstrom": {"In": [[3.98, 3.59, 2.69], [5.79, 9.28, 6.61], [3.51, 6.95, 5.44], [9.68, 6.97, 3.07], [4.81, 5.91, 0.09], [3.36, 0.08, 5.13], [8.93, 8.29, 5.92], [5.8, 2.25, 4.85], [8.91, 1.47, 3.36], [6.54, 6.06, 4.63], [2.97, 0.21, 1.96], [1.82, 6.05, 2.04], [8.51, 9.56, 8.92], [1.21, 9.37, 7.62], [6.31, 1.18, 1.2], [5.36, 9.15, 10.24]], "Mg": [[6.31, 9.71, 3.74], [3.17, 1.59, 10.34], [0.66, 2.82, 1.26], [8.67, 9.8, 1.4], [0.23, 7.89, 10.59]], "O": [[5.48, 6.83, 6.25], [10.52, 8.64, 4.41], [7.86, 4.05, 7.13], [7.91, 2.22, 5.14], [3.28, 4.84, 4.48], [0.33, 0.4, 8.67], [0.7, 4.79, 8.71], [1.98, 0.26, 6.63], [2.59, 2.28, 1.62], [2.24, 7.2, 7.11], [9.12, 3.9, 9.74], [9.7, 6.46, 10.05], [8.06, 0.86, 8.36], [3.09, 5.75, 9.23], [10.32, 1.62, 0.1], [4.51, 0.29, 0.41], [6.37, 2.08, 9.96], [5.41, 0.27, 5.18], [5.1, 1.91, 2.84], [7.25, 9.98, 10.64], [3.49, 5.08, 1.41], [7.31, 8.3, 7.79], [1.83, 0.09, 0.15], [3.59, 2.34, 5.18], [0.56, 4.66, 0.61], [8.41, 8.02, 1.86], [6.21, 4.43, 0.73], [4.27, 7.85, 1.03], [1.77, 8.18, 9.38], [1.82, 10.43, 3.67], [4.37, 9.68, 2.92], [2.72, 3.09, 9.37], [10.24, 0.53, 4.88], [7.74, 2.72, 1.96], [10.03, 9.64, 10.52], [5.57, 10.56, 8.42], [0.53, 5.42, 3.59], [5.9, 4.79, 8.57], [5.94, 2.29, 7.47], [6.42, 7.06, 10.18], [5.64, 4.18, 5.8], [2.77, 4.29, 7.04], [4.36, 7.94, 8.76], [6.16, 4.48, 3.29], [8.5, 6.61, 4.8], [9.98, 8.73, 7.6], [8.38, 5.34, 1.98], [5.73, 7.62, 3.38], [10.17, 10.57, 2.45], [3.08, 7.31, 3.38], [0.58, 7.55, 1.73], [10.48, 2.89, 3.01], [9.51, 4.19, 5.09], [7.38, 9.36, 5.27], [9.91, 2.51, 7.07], [3.86, 8.94, 5.91], [1.23, 3.3, 5.16], [7.43, 0.14, 2.61]], "Si": [[2.78, 3.69, 5.53], [6.23, 3.89, 7.26], [7.21, 4.26, 2.05], [0.1, 3.97, 4.16], [10.34, 4.97, 9.99], [4.35, 8.06, 2.66], [0.19, 10.13, 3.84], [0.32, 0.26, 10.29], [6.48, 1.2, 8.59], [2.88, 7.29, 8.6], [2.27, 4.38, 8.6], [8.8, 3.19, 6.13]], "Zn": [[0.52, 1.4, 6.32], [7.23, 3.89, 9.88], [8.03, 6.75, 0.53], [6.18, 6.77, 8.17], [9.57, 2.11, 8.95]]}}, "density": {"method": "The volume that VASP's r²SCAN+rVV10 gave after the learned potential's quench.", "known_error": "It was 4% from the measured density (root mean square) in 45 oxide glasses and dense films.", "g_per_cm3": 4.82}, "thermal_conductivity": {"method": "Calculated by the harmonic theory of Allen and Feldman, in r²SCAN+rVV10 without spin, by our plane-wave PAW DFT code. That relaxed the cell's atoms again at its volume, to 0.003 eV/Å, and found its force constants by perturbation theory, at 500 eV and Γ. They were interpolated to 4×4×4 wavevectors, with the long-ranged forces of the Born charges. A mode's diffusivity sums its couplings to the others by the heat flux, and we gave that sum's delta function a Gaussian's standard deviation of 1.2 meV, which is four spacings of the lower half of the modes. The modes have Bose–Einstein statistics, and the structure is frozen at every temperature. Anharmonicity, the long free paths of sound waves, any electrons' heat and a film's interfaces are left out.", "known_error": "It usually reads low, and it failed its check on films. For about 55 bulk oxide glasses at room temperature, it gave a median 0.8 of the measured value, and 0.65 to 1.1 for eight in ten. About a quarter of those were measured as diffusivities, which we multiplied by our own heat capacities. For 19 oxide and nitride films the median was 0.8 too, but that range was 0.5 to 1.6, and it predicted the changes between one laboratory's films no better than assuming none. In–Zn and In–Ga–Zn oxides read 0.45 to 0.75, and no oxide of Hf or Zr could be checked. Other temperatures are nearly unchecked, and the cold values can be much lower still, as Si₃N₄'s was at 100 K.", "at_300_k_w_per_m_k": 0.68, "along_x_y_and_z_at_300_k_w_per_m_k": [0.677, 0.656, 0.706], "by_temperature_w_per_m_k": {"100 K": 0.383, "150 K": 0.503, "200 K": 0.584, "250 K": 0.64, "300 K": 0.68, "400 K": 0.731, "500 K": 0.76, "600 K": 0.779}}, "dielectric_response": {"method": "Perturbation theory in r²SCAN+rVV10 by our DFT code, on a shifted 2×2×2 mesh, with the ions' part from the harmonic modes at Γ. One soft mode can dominate that part in a cell.", "known_error": "These weren't themselves checked against measurements. In 356 oxide cells both constants were a median 2% above those of a method in VASP, whose static constant erred by about 25% against measured oxides. That one was 1.6 to 1.8 times too high for five of nine films with much La or Zr, and only 0.4 to 0.6 of the four highest measured constants, those of Nb₂O₅, SrTa₂O₆, LaLuO₃ and a bismuth borate.", "electronic_dielectric_constant": 3.37, "static_dielectric_constant": 10.9, "mean_born_charges_e": {"In": 3.17, "Mg": 2.02, "O": -1.89, "Si": 3.19, "Zn": 2.12}}, "run_times": ["r²SCAN+rVV10 relaxation, perturbation theory with a field and Allen–Feldman sums in our DFT code (96 atoms): 484 s on 16 vCPUs (AMD EPYC)."]}